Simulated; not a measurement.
{"formula": "SiC", "space_group": "R3m", "property": "surface energy and band edges", "of": {"face": "(0 1 -1 2)", "terminations": ["half a plane of Si, with half a plane of C at 0.17 Å, half a plane of Si at 0.66 Å, half a plane of C at 0.83 Å and Si at 1.11 Å beneath it as cut", "half a plane of C, with half a plane of Si at 0.17 Å, half a plane of C at 0.66 Å, half a plane of Si at 0.83 Å and C at 1.11 Å beneath it as cut"]}, "method": {"name": "r²SCAN on a slab", "program": "dft"}, "notes": ["The cut isn't flat, but goes round some atoms.", "The cut breaks 12.9 Si–C (1.88 to 1.89 Å) bonds per nm², for the two new faces together.", "The slab's two sides differ, so its energy and stress are their means, and any pair of numbers is in the order of the terminations.", "The slab is bare and stoichiometric. A learned potential (PET-OMat) chose its cut.", "The remaining notes are on the crystal's structure and ground state.", "The gap in r²SCAN is typically 20 to 30% too narrow, by our tests."], "caution": "Some of these results are doubtful; see the notes after them.", "values": {"mean_surface_energy_J_per_m2": null, "ionisation_energy_eV": null, "electron_affinity_eV": null}, "structure": {"cell": {"a": 3.079, "c": 60.41}, "sites": [["Si", "3a", 0, 0, 0], ["Si", "3a", 0, 0, 0.0834], ["Si", "3a", 0, 0, 0.2083], ["Si", "3a", 0, 0, 0.2917], ["Si", "3a", 0, 0, 0.4584], ["Si", "3a", 0, 0, 0.5833], ["Si", "3a", 0, 0, 0.7084], ["Si", "3a", 0, 0, 0.8333], ["C", "3a", 0, 0, 0.0312], ["C", "3a", 0, 0, 0.1146], ["C", "3a", 0, 0, 0.2395], ["C", "3a", 0, 0, 0.3229], ["C", "3a", 0, 0, 0.4896], ["C", "3a", 0, 0, 0.6147], ["C", "3a", 0, 0, 0.7397], ["C", "3a", 0, 0, 0.8646]], "relaxed_in": "r²SCAN", "starting_structure": "a measured one from the Crystallography Open Database", "slab": {"atoms": 96, "thickness_A": 15.9, "surface_cell": {"a": 3.08, "b": 20.22, "gamma": 90.0}}}, "ground_state": {"method": "r²SCAN", "program": "dft", "energy_above_hull_meV_per_atom": 0, "magnetic_order": "none"}, "notes_on_the_results": {"notes": ["As cut, the slab has an electric field inside, from a polar cut or from charge that passes between its sides, and it wasn't relaxed. Another termination of this face needn't have one. Such a field tilts a slab's levels, and makes its energy depend on its thickness. So its figures are unreliable, and none is given as a value."], "on_the_method": {"known_error": "None applies, since it gives no value."}}, "run_times": {"this_property": ["The learned potential PET-OMat, first guess at the structure, which DFT may not use (16 atoms): 11 s on 4 vCPUs (AMD EPYC).", "The learned potential PET-OMat, screening and relaxations of candidate slabs, 4 runs (at most 128 atoms): from 49 s (1 face) to 15 min (14 faces) on 16 vCPUs (AMD EPYC), summing to 25 min.", "r²SCAN relaxation in a fixed cell (112 atoms, 4 k-points, cell with vacuum, 5 steps): 4 s on one H100 GPU.", "r²SCAN single point (112 atoms, 12 k-points, cell with vacuum): 4 s on one H100 GPU.", "r²SCAN single point, 3 runs (16 atoms): from 51 s (264 k-points) to 2.2 min (1,350 k-points) on 4 vCPUs (Intel Xeon), summing to 4.3 min.", "r²SCAN single point (32 atoms, 675 k-points): 98 s on 16 vCPUs (AMD EPYC).", "r²SCAN relaxation in a fixed cell, 4 runs (cell with vacuum): from 90 s (128 atoms, 3 k-points, 13 steps) to 6.0 min (192 atoms, 12 k-points, 11 steps) on 16 vCPUs (AMD EPYC), summing to 12 min.", "r²SCAN single point, 11 runs (cell with vacuum): from 18 s (112 atoms, 4 k-points) to 5.1 min (192 atoms, 27 k-points) on 16 vCPUs (AMD EPYC), summing to 20 min.", "r²SCAN single point, 5 runs: from 12 s (16 atoms, 98 k-points) to 22 s (32 atoms, 40 k-points) on 4 vCPUs (AMD EPYC), summing to 88 s.", "r²SCAN single point with band energies (176 atoms, 12 k-points, bands at 14 k-points, cell with vacuum): 3.1 min on 16 vCPUs (AMD EPYC).", "r²SCAN single point with band energies, 2 runs (16 atoms, bands at 1 k-point): 5 s (49 k-points) and 6 s (64 k-points) on 4 vCPUs (AMD EPYC).", "HSE06 single point with band energies (16 atoms, 64 k-points, bands at 1 k-point): 15 s on 16 vCPUs (AMD EPYC).", "HSE06 single point, 2 runs (4 k-points, cell with vacuum): 2.8 min (112 atoms) and 5.0 min (128 atoms) on 16 vCPUs (AMD EPYC).", "Together these used 19 vCPU-hours and 8 s of an H100.", "These runs were for 5 cuts of its faces together."]}}